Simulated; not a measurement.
{"formula": "In4GeS4", "space_group": "Pa-3", "property": "surface energy and band edges", "of": {"face": "(1 1 1)", "termination": "half a plane of S, with 3 S at 0.54 Å beneath it as cut"}, "method": {"name": "r²SCAN on a slab", "program": "dft", "known_error": "In our r²SCAN tests on ten faces, ionisation energies were 0.8 eV too low on average and up to 1.7 (MgO and ZnO), and seven faces' affinities 0.4 eV off on average and up to 1.2; the surface energy is untested."}, "notes": ["Those differ slightly, which adds to the error of any difference between the runs, and can by itself fail a check.", "The band edges are the crystal's own, and leave out the face's states in the gap.", "The cut leaves half of one plane on each side, and a face that ends in a whole plane can have very different values.", "The cut breaks 4.6 In–S (2.49 to 2.56 Å) and 0.8 In–Ge (2.62 Å) bonds per nm², for the two new faces together.", "The slab is bare and stoichiometric. A learned potential (PET-OMat) chose its cut and starting positions, from which r²SCAN relaxed it, with its middle held. A reconstruction may have been missed.", "The remaining notes are on the crystal's structure and ground state.", "The gap in r²SCAN is typically 20 to 30% too narrow, by our tests."], "caution": "Some of these results are doubtful; see the notes after them.", "values": {"surface_energy_J_per_m2": 0.55, "ionisation_energy_eV": 6.69, "electron_affinity_eV": 5.07, "gap_at_face_eV": 0.5, "filled_surface_states_above_valence_top_eV": 0.72, "empty_surface_states_below_conduction_bottom_eV": 0.39, "tensile_surface_stress_averaged_over_directions_N_per_m": 0.3, "outer_atoms_move_out_from_slab_middle_A": {"S": 0.03}}, "structure": {"cell": {"a": 12.304}, "sites": [["In", "8c", 0.2237, 0.2237, 0.2237], ["In", "24d", 0.0355, 0.5603, 0.7256], ["Ge", "8c", 0.1009, 0.1009, 0.1009], ["S", "8c", 0.4234, 0.4234, 0.4234], ["S", "24d", 0.0771, 0.7464, 0.1691]], "relaxed_in": "r²SCAN", "starting_structure": "a measured one from the Crystallography Open Database", "slab": {"atoms": 216, "thickness_A": 21.3, "surface_cell": {"a": 17.4, "b": 17.4, "gamma": 60.0}}}, "ground_state": {"method": "r²SCAN", "program": "dft", "energy_above_hull_meV_per_atom": 0, "magnetic_order": "none"}, "notes_on_the_results": {"notes": ["Relaxing moves Ge atoms by up to 1.1 Å, so the values are of a face that has rearranged, and may no longer end as it was cut.", "The gap at the face isn't converged with thickness: a thinner slab's is at most 0.11 eV.", "HSE06 wasn't run on this slab, and so gives no band edges, but it gives the crystal a gap of 2.02 eV.", "Another cut of this face, which the learned potential puts about as low or lower, wasn't calculated to the end or failed a check."]}, "run_times": {"this_property": ["The learned potential PET-OMat, first guess at the structure, which DFT may not use (72 atoms): 16 s on 4 vCPUs (AMD EPYC).", "The learned potential PET-OMat, screening and relaxations of candidate slabs, 5 runs: from 15 s (at most 128 atoms) to 10 min (at most 200 atoms, 4 faces) on 16 vCPUs, summing to 17 min.", "r²SCAN relaxation in a fixed cell, 10 runs (cell with vacuum): from 60 s (72 atoms, 4 k-points, 5 steps) to 15 min (216 atoms, 4 k-points, 10 steps) on 16 vCPUs, summing to 55 min.", "r²SCAN relaxation in a fixed cell (144 atoms, 9 k-points, cell with vacuum, 7 steps): 11 s on one H100 GPU.", "r²SCAN single point, 14 runs: from 25 s (72 atoms, 16 k-points) to 11 min (216 atoms, 16 k-points, cell with vacuum) on 16 vCPUs, summing to 46 min.", "r²SCAN single point, 4 runs (72 atoms): from 42 s (1 k-point, cell with vacuum) to 5.7 min (12 k-points) on 4 vCPUs (AMD EPYC), summing to 8.3 min.", "r²SCAN single point, 2 runs: 7 s (144 atoms, 16 k-points, cell with vacuum) and 11 s (72 atoms, 160 k-points) on one H100 GPU.", "r²SCAN single point with band energies, 7 runs: from 19 s (72 atoms, 4 k-points, bands at 1 k-point) to 15 min (216 atoms, 6 k-points, bands at 14 k-points, cell with vacuum) on 16 vCPUs, summing to 56 min.", "HSE06 single point (72 atoms, 4 k-points): 35 s on 32 vCPUs (AMD EPYC).", "HSE06 single point, 2 runs (72 atoms, 1 k-point, cell with vacuum): 5.2 to 6.6 min each on 16 vCPUs (AMD EPYC).", "HSE06 single point (144 atoms, 1 k-point, cell with vacuum): 26 min on 32 vCPUs (Intel Xeon).", "Together these used 64 vCPU-hours and 29 s of an H100.", "These runs were for 6 cuts of its faces together."]}}